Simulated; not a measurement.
{"material": "amorphous Zr₃₆Hf₃₅La₂₉ oxide", "nominal_atomic_percent": {"Hf": 12.26, "La": 10.16, "O": 64.97, "Zr": 12.61}, "how_its_cells_were_made": "The learned potential PET-MAD-S 1.6 cooled 6 melts of about 98 atoms (starting temperature 4100 to 4500 K) at 91 to 99 K/ps, with its pressure corrected to DFT's, to 45% of their starting temperature, and then to 300 K in a few ps. VASP, in r²SCAN+rVV10 without spin, then relaxed each glass's atoms and volume at 0 K. Springs kept the hot anions from pairing. So fast a quench leaves more disorder than a real glass has, and the composition may really crystallise or unmix.", "cell": "Number 3 of 6. One cell's values scatter about the glass's.", "atoms_in_the_cell": {"Hf": 12, "La": 10, "O": 63, "Zr": 12}, "structure": {"method": "A learned potential's quench, last relaxed in r²SCAN+rVV10 by our DFT code.", "cubic_cell_side_angstrom": 11.079, "positions_angstrom": {"Hf": [[10.55, 6.35, 0.02], [5.22, 6.23, 5.95], [2.13, 8.96, 10.84], [4.59, 8.24, 2.65], [2.88, 1.76, 9.82], [1.02, 2.82, 1.45], [3.42, 5.3, 3.56], [9.21, 2.09, 3.48], [5.58, 8.23, 8.47], [7.23, 10.12, 2.48], [9.9, 4.21, 9.05], [4.87, 10.28, 10.67]], "La": [[7.62, 2.68, 0.1], [1.13, 10.44, 7.72], [3.69, 2.74, 6.19], [7.16, 6.48, 0.26], [4.44, 1.29, 2.57], [0.15, 4.51, 5.08], [9.7, 7.37, 7.68], [4.51, 10.12, 5.72], [9.14, 1.23, 7.55], [8.54, 6.63, 3.69]], "O": [[3.79, 6.4, 1.73], [4.32, 2.89, 8.55], [4.75, 3.52, 3.63], [4.82, 1.23, 10.35], [9.92, 3.46, 7.14], [3.74, 8.34, 9.64], [1.1, 8.49, 9.1], [10.03, 10.68, 9.27], [1.07, 10.38, 5.33], [5.38, 1.07, 6.56], [9.16, 4.17, 3.63], [7.36, 2.63, 8.0], [9.65, 2.27, 9.73], [9.06, 4.89, 10.86], [7.1, 5.31, 2.26], [2.67, 8.77, 6.84], [8.73, 9.0, 3.42], [0.53, 4.61, 0.49], [9.78, 1.93, 1.35], [1.37, 7.14, 0.43], [6.11, 6.53, 9.36], [10.99, 8.41, 3.98], [2.27, 4.22, 2.35], [0.15, 2.67, 3.3], [9.79, 7.14, 1.7], [3.03, 5.52, 9.61], [5.16, 10.31, 8.52], [7.67, 8.71, 8.19], [4.22, 6.63, 7.7], [0.05, 5.79, 9.1], [6.03, 11.07, 1.13], [10.89, 10.89, 3.0], [2.18, 1.34, 2.3], [3.74, 9.31, 1.09], [1.0, 1.59, 10.83], [8.21, 0.27, 3.8], [5.75, 8.15, 6.39], [6.02, 4.26, 10.63], [8.87, 10.16, 0.91], [8.47, 5.32, 8.31], [10.19, 1.2, 5.2], [4.87, 6.72, 4.01], [0.99, 6.8, 6.66], [1.56, 2.72, 5.42], [3.59, 5.04, 5.58], [2.85, 3.28, 0.1], [7.24, 2.34, 2.38], [6.91, 5.41, 5.07], [5.88, 4.67, 7.19], [7.73, 2.81, 5.14], [2.13, 1.42, 8.0], [3.37, 0.88, 4.61], [9.93, 9.7, 6.68], [6.38, 8.91, 10.47], [1.72, 6.25, 4.09], [3.17, 8.77, 4.02], [0.47, 9.9, 0.53], [9.35, 5.92, 5.84], [5.45, 10.08, 3.52], [2.77, 10.79, 10.14], [7.45, 0.44, 9.51], [6.55, 8.17, 2.1], [9.29, 7.76, 10.19]], "Zr": [[4.97, 4.87, 9.04], [1.3, 1.08, 4.21], [2.52, 5.32, 0.49], [1.6, 8.09, 5.03], [9.91, 10.24, 4.76], [7.89, 4.3, 6.6], [10.41, 0.59, 11.02], [8.24, 9.59, 9.85], [10.41, 9.11, 2.04], [2.29, 7.1, 8.2], [5.84, 1.3, 8.45], [6.77, 3.89, 3.58]]}}, "density": {"method": "The volume that VASP's r²SCAN+rVV10 gave after the learned potential's quench.", "known_error": "It was 4% from the measured density (root mean square) in 45 oxide glasses and dense films.", "g_per_cm3": 6.88}, "thermal_conductivity": {"method": "Calculated by the harmonic theory of Allen and Feldman, in r²SCAN+rVV10 without spin, by our plane-wave PAW DFT code. That relaxed the cell's atoms again at its volume, to 0.003 eV/Å, and found its force constants by perturbation theory, at 500 eV and Γ. They were interpolated to 4×4×4 wavevectors, with the long-ranged forces of the Born charges. A mode's diffusivity sums its couplings to the others by the heat flux, and we gave that sum's delta function a Gaussian's standard deviation of 1.1 meV, which is four spacings of the lower half of the modes. The modes have Bose–Einstein statistics, and the structure is frozen at every temperature. Anharmonicity, the long free paths of sound waves, any electrons' heat and a film's interfaces are left out.", "known_error": "It usually reads low, and it failed its check on films. For about 55 bulk oxide glasses at room temperature, it gave a median 0.8 of the measured value, and 0.65 to 1.1 for eight in ten. About a quarter of those were measured as diffusivities, which we multiplied by our own heat capacities. For 19 oxide and nitride films the median was 0.8 too, but that range was 0.5 to 1.6, and it predicted the changes between one laboratory's films no better than assuming none. In–Zn and In–Ga–Zn oxides read 0.45 to 0.75, and no oxide of Hf or Zr could be checked. Other temperatures are nearly unchecked, and the cold values can be much lower still, as Si₃N₄'s was at 100 K.", "at_300_k_w_per_m_k": 0.793, "along_x_y_and_z_at_300_k_w_per_m_k": [0.758, 0.805, 0.815], "by_temperature_w_per_m_k": {"100 K": 0.399, "150 K": 0.553, "200 K": 0.664, "250 K": 0.74, "300 K": 0.793, "400 K": 0.856, "500 K": 0.891, "600 K": 0.911}}, "dielectric_response": {"method": "Perturbation theory in r²SCAN+rVV10 by our DFT code, on a shifted 2×2×2 mesh, with the ions' part from the harmonic modes at Γ. One soft mode can dominate that part in a cell.", "known_error": "These weren't themselves checked against measurements. In 356 oxide cells both constants were a median 2% above those of a method in VASP, whose static constant erred by about 25% against measured oxides. That one was 1.6 to 1.8 times too high for five of nine films with much La or Zr, and only 0.4 to 0.6 of the four highest measured constants, those of Nb₂O₅, SrTa₂O₆, LaLuO₃ and a bismuth borate.", "electronic_dielectric_constant": 4.34, "static_dielectric_constant": 22.7, "mean_born_charges_e": {"Hf": 4.94, "La": 4.21, "O": -2.55, "Zr": 4.92}}, "run_times": ["r²SCAN+rVV10 relaxation, perturbation theory with a field and Allen–Feldman sums in our DFT code (97 atoms): 745 s on 16 vCPUs (AMD EPYC)."]}